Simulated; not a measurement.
{"title": "Diffusion of Mn through NbSi₂, as an interstitial", "series": ["Guests in NbSi₂, between the sites", "Mn in silicides, between the sites"], "method": "Plane-wave PAW DFT in our DFT code, in a neutral periodic cell of the ideal crystal, of fixed size, at 0 K, with no zero-point energy or spin–orbit coupling. The learned potential PET-OMat-S 1.0 proposed starting structures, and gives none of the values. r²SCAN relaxed them with quicker settings: a 2×2×2 k-mesh, a smearing of 0.2 eV, coarser grids, larger cores for a host's late metals, and plane waves that fade out around 390 eV. r²SCAN's energies are single points at those structures, on a 5×5×5 mesh (interpolated from a coarser one) with that cutoff at 510 eV and a search for lower electronic and magnetic states, and are extrapolated from a smearing of 0.1 eV to none. PBEsol, RPBE and optB86b-vdW gave single points on the coarse mesh, with spin only where r²SCAN has moments and with those structures stretched to each one's own lattice, and take r²SCAN's correction for the mesh.", "search": "The potential found 10 forms and tried 23 paths between them. r²SCAN then made 10 relaxations, screened the saddles that could matter by single points, and made 3 climbing-image elastic bands, from bent starts. No saddle's vibrations were calculated. The search lets the guest push out a host atom that stays near, but adds no other defect to the ideal crystal. This is diffusion through the perfect lattice, while in a real film grain boundaries are often much faster.", "definitions": "The migration barrier is the highest saddle of the lowest path found on which the guest can travel without end, over the defect's lowest form. The highest saddle over the guest's own element is the solution energy plus the barrier. The guest comes from face-centred cubic Mn (not the measured α phase), begun antiferromagnetic, whose atoms' moments, in μB, are 3.7 in r²SCAN, 0.8 in PBEsol, 2.1 in RPBE and 1.3 in optB86b-vdW. A relaxation volume is by how much the defect would swell the crystal at a fixed shape (which the bulk modulus also assumes), and directions are on the conventional cell's three axes.", "known_errors": "Interstitials' barriers in compounds haven't been checked against measurements. In tests, a final mesh 1.6 times as dense moved 9 barriers by 0.01 eV on average (0.4% of their size, and 0.03 eV at most), and 21 vacancies' formation energies by 0.03 eV on average (1.4% of their size, and 0.13 eV at most). Cells of twice the size moved 14 barriers by 0.09 eV on average (3.0% of their size, and 0.39 eV at most), and 12 vacancies' formation energies by 0.07 eV on average (2.3% of their size, and 0.29 eV at most). VASP in our DFT code's place moved 7 barriers by 0.01 eV on average (0.3% of their size, and 0.02 eV at most), and 4 vacancies' formation energies by 0.01 eV on average (0.3% of their size, and 0.02 eV at most). The search can miss a lower path or form. Of 53 routes that a test searched again, twice as hard and with other potentials, 4 ended with a saddle or a resting form over 0.1 eV lower, and 2 with one that much higher, by up to 23% of the barrier. ", "host": {"name": "NbSi₂", "structure": "CrSi₂ type", "space_group": "P6_222 (180)", "r²SCAN lattice constants, Å": [4.795, 4.795, 6.582], "r²SCAN bulk modulus, GPa": 185, "supercell": "162 sites, at least 13.16 Å from their images", "formation energy, eV per atom": {"r²SCAN": -0.53, "PBEsol": -0.66, "RPBE": -0.53, "optB86b-vdW": -0.53}, "r²SCAN mean Bader charges, e": {"Nb": 0.9, "Si": -0.45}, "r²SCAN chemical potentials, in eV from the pure elements'": {"Nb-rich": {"Nb": 0.0, "Si": -0.8}, "Si-rich": {"Nb": -1.6, "Si": 0.0}}}, "values": {"migration barrier, eV": {"r²SCAN": 1.82, "PBEsol": 1.92, "RPBE": 1.86, "optB86b-vdW": 1.91}, "solution energy, eV": {"r²SCAN": 2.18, "PBEsol": 1.88, "RPBE": 1.84, "optB86b-vdW": 1.74}, "highest saddle over the guest's own element, eV": {"r²SCAN": 4.0, "PBEsol": 3.8, "RPBE": 3.7, "optB86b-vdW": 3.66}, "directions": "That barrier is for travel along [0 0 1] or any equivalent.", "migration barrier in all three dimensions, eV": {"r²SCAN": 1.93, "PBEsol": 2.36, "RPBE": 2.15, "optB86b-vdW": 2.31}, "agreement": "r²SCAN, PBEsol, RPBE and optB86b-vdW put the migration barrier from 1.82 to 1.92 eV, a spread of 5% of r²SCAN's value."}, "rates": {"about": "Each is log₁₀ of a rate in s⁻¹, as ν exp(−E/kT) with that functional's energy. ν is 3.6 THz, the frequency in a sine-shaped well of the limiting hop's r²SCAN height, length and mass. That leaves out the entropy and the number of equivalent hops, which can add two or more decades, and an error of 0.1 eV is 0.75 decades at 400 °C.", "one interstitial's passages over the highest saddle": {"100 °C": {"r²SCAN": -12.1, "PBEsol": -13.4, "RPBE": -12.5, "optB86b-vdW": -13.3}, "400 °C": {"r²SCAN": -1.1, "PBEsol": -1.8, "RPBE": -1.4, "optB86b-vdW": -1.8}, "800 °C": {"r²SCAN": 4.0, "PBEsol": 3.5, "RPBE": 3.8, "optB86b-vdW": 3.6}}}, "the lowest form, in r²SCAN": {"form": "The guest lies off the sites, 1.79 Å from the nearest.", "guest's nearest atoms' distances, Å": {"Si": [2.14, 2.14, 2.14, 2.14], "Nb": [2.67, 2.67, 2.67, 2.67]}, "guest's Bader charge, e": -1.02, "guest's Bader volume, Å³": 12.9, "guest's moment, μB": 0.84, "relaxation volume, Å³": 14.6, "atoms around the guest (x y z from it, Å)": "Si 1.53 0.77 -1.29; Si -1.53 -0.77 -1.29; Si -1.53 0.77 1.29; Si 1.53 -0.77 1.29; Nb -1.25 2.09 -1.07; Nb 1.25 -2.10 -1.07; Nb 1.25 2.10 1.08; Nb -1.25 -2.10 1.08; Nb 0.00 0.00 -3.25; Nb 0.00 0.00 3.26"}, "the highest saddle, in r²SCAN": {"on a hop in which": "the guest moves 2.19 Å", "guest's nearest atoms' distances, Å": {"Si": [2.11, 2.12, 2.42, 2.55, 2.62], "Nb": [2.42, 2.67]}, "guest's Bader charge, e": -0.32, "guest's Bader volume, Å³": 11.9, "guest's moment, μB": 1.92, "relaxation volume, Å³": 16.5, "guest's moment in the other methods, μB": {"PBEsol": 0.0, "RPBE": 0.82, "optB86b-vdW": 0.0}, "atoms around the guest (x y z from it, Å)": "Si 0.63 2.01 -0.16; Si 0.72 -1.95 0.42; Nb -2.42 0.04 0.09; Si -1.07 -0.63 -2.08; Si -1.02 0.68 2.23; Si 1.38 0.63 -2.13; Nb 2.67 0.03 0.10; Si 1.38 -0.56 2.34; Nb -1.04 2.11 -2.10; Nb -1.03 -2.04 2.28; Nb 1.41 -2.05 -2.07; Nb 1.42 2.11 2.28"}, "path": {"about": "Energies here are r²SCAN's with the quicker settings, over form A, which is the lowest with the final ones. These hops can be repeated without end, and each round advances the guest by 2.19 Å along [0 0 1] on average.", "forms": {"A": {"energy, eV": 0.0, "form": "The guest lies off the sites, 1.79 Å from the nearest."}, "B": {"energy, eV": 1.11, "form": "The guest lies off the sites, 1.71 Å from the nearest."}}, "hops": [{"from": "B", "to": "B", "in which": "the guest moves 2.19 Å", "top, eV": 1.81}]}, "run_times": ["r²SCAN relaxation of the perfect supercell, in our DFT code (162 atoms): 75 s on 16 vCPUs (AMD EPYC).", "r²SCAN single points at the full cutoff, on the fine mesh with a search for lower electronic states, and on the coarse mesh, in our DFT code, 4 runs (162 to 163 atoms): 32 to 46 s each on one H100.", "single points in PBEsol, RPBE, optB86b-vdW, in our DFT code, 2 runs (162 to 163 atoms): 11 to 114 s each on one H100.", "relaxations of a reference crystal or molecule in each functional, in our DFT code, 8 runs (1 to 9 atoms): 6 to 70 s each on 8 vCPUs (AMD EPYC, AMD EPYC 9755).", "a search for forms and paths with the learned potential PET-OMat-S 1.0, which only proposes structures (163 atoms): 559 s on 8 vCPUs (Intel Xeon).", "a stretch of the search for the lowest path, which is many r²SCAN relaxations and elastic bands, in our DFT code (163 atoms): 442 s on one H100."]}